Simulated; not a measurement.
{"formula": "AgCu2PSe4", "space_group": "I-42m", "property": "phonon spectrum", "method": {"name": "harmonic phonons by finite displacements in r²SCAN", "program": "The DFT code for the forces and phonopy 4.13 for the interpolation, with our own scripts for the force constants and sums", "known_error": "In our tests of r²SCAN on insulators without moments, the highest optical frequency at Γ, without any longitudinal shift, was typically 1.3% from the measured one (91 crystals) and the entropy at 298 K 1.2% (62), with nine in ten within about 6 and 4%, but one soft polar mode was 30% too low."}, "notes": ["The force constants are from frozen waves at 4 distinct wavevectors, on a superlattice that is at least 11 Å across.", "The LO–TO splitting is from Born charges and ε∞ found by perturbation theory with r²SCAN.", "The optical frequencies at Γ are without the shift of the longitudinal modes.", "The sums over the modes are given whether or not the crystal survives to each temperature, and leave out anharmonicity and thermal expansion.", "An instability between the calculated wavevectors could be missed, as could a weak one to a uniform strain.", "The Debye temperature is that of a Debye spectrum with the same mean frequency, and can lie far from the usual one, which rests on the sound waves.", "The dispersion's lines are in the reciprocal axes of the conventional cell, and run from Γ up to the wave that doubles the primitive cell. A point with * is interpolated, which is least sure for the lowest branches, and can make a real mode imaginary. At ζ = 0 the longitudinal modes have their shift for that direction.", "Wavevectors q are in the reciprocal axes of the conventional cell.", "The remaining notes are on the crystal's structure and ground state.", "r²SCAN puts Cu's and Ag's filled d levels too high, so such a compound's gap is typically 0.6 to 1.1 eV too narrow, and can close."], "values": {"has_imaginary_modes": false, "highest_frequency_cm-1": 384, "optical_frequencies_at_gamma_cm-1": [21, 21, 64, 66, 97, 97, 130, 130, 142, 164, 171, 173, 173, 173, 194, 194, 201, 203, 353, 353, 365], "highest_longitudinal_frequency_at_gamma_cm-1": 375, "frequencies_at_zone_boundary_cm-1": {"q = (0, 0, 1)": [32, 32, 48, 48, 55, 55, 89, 89, 108, 123, 136, 136, 160, 166, 166, 168, 187, 191, 194, 194, 204, 373, 375, 375], "q = (1/2, 0, 1/2)": [34, 36, 45, 58, 60, 76, 83, 86, 110, 116, 119, 139, 154, 160, 171, 176, 185, 191, 198, 199, 205, 359, 365, 375], "q = (1/2, 1/2, 0)": [35, 38, 39, 45, 50, 60, 79, 81, 121, 126, 131, 148, 151, 152, 172, 177, 185, 192, 196, 198, 204, 361, 376, 384]}, "dispersion_cm-1": {"(ζ, 0, 0)": {"ζ = 0": [0, 0, 0, 21, 21, 64, 66, 97, 99, 130, 134, 142, 164, 171, 173, 173, 173, 194, 196, 201, 203, 353, 361, 365], "ζ = 1/4*": [21, 31, 33, 36, 54, 64, 71, 92, 95, 123, 129, 144, 160, 162, 171, 175, 182, 194, 194, 202, 204, 357, 362, 366], "ζ = 1/2*": [36, 41, 45, 54, 61, 75, 85, 85, 103, 115, 122, 142, 152, 160, 170, 177, 185, 192, 194, 199, 205, 360, 365, 373], "ζ = 3/4*": [37, 40, 46, 55, 56, 59, 84, 89, 112, 123, 131, 133, 156, 161, 170, 171, 187, 192, 194, 196, 203, 367, 373, 376], "ζ = 1": [32, 32, 48, 48, 55, 55, 89, 89, 108, 123, 136, 136, 160, 166, 166, 168, 187, 191, 194, 194, 204, 373, 375, 375]}, "(ζ, ζ, 0)": {"ζ = 0": [0, 0, 0, 21, 21, 64, 66, 97, 99, 130, 134, 142, 164, 171, 173, 173, 173, 194, 196, 201, 203, 353, 361, 365], "ζ = 1/8*": [19, 20, 22, 32, 43, 63, 69, 93, 98, 127, 130, 144, 163, 166, 168, 175, 181, 194, 195, 202, 203, 358, 361, 364], "ζ = 1/4*": [26, 36, 36, 41, 62, 75, 77, 79, 97, 117, 131, 147, 160, 160, 164, 180, 183, 193, 194, 201, 205, 360, 365, 369], "ζ = 3/8*": [33, 40, 42, 44, 56, 64, 76, 85, 110, 122, 131, 147, 154, 155, 168, 180, 183, 193, 195, 199, 204, 360, 372, 379], "ζ = 1/2": [35, 38, 39, 45, 50, 60, 79, 81, 121, 126, 131, 148, 151, 152, 172, 177, 185, 192, 196, 198, 204, 361, 376, 384]}, "(0, 0, ζ)": {"ζ = 0": [0, 0, 0, 21, 21, 64, 66, 97, 97, 130, 130, 147, 164, 171, 173, 173, 174, 194, 194, 201, 203, 353, 353, 375], "ζ = 1/4*": [15, 15, 25, 25, 30, 62, 67, 96, 96, 131, 131, 145, 163, 172, 172, 173, 173, 194, 194, 201, 202, 357, 357, 374], "ζ = 1/2*": [24, 24, 35, 35, 50, 60, 75, 94, 94, 133, 133, 140, 162, 169, 169, 171, 177, 194, 194, 199, 202, 364, 364, 374], "ζ = 3/4*": [30, 30, 44, 44, 55, 57, 91, 91, 94, 132, 135, 135, 161, 167, 167, 169, 182, 194, 194, 195, 203, 372, 372, 373], "ζ = 1": [32, 32, 48, 48, 55, 55, 89, 89, 108, 123, 136, 136, 160, 166, 166, 168, 187, 191, 194, 194, 204, 373, 375, 375]}}, "density_of_states": {"bin_width_cm-1": 20, "percent_of_modes": [0, 9, 11, 6, 7, 4, 8, 9, 11, 15, 5, 0, 0, 0, 0, 0, 0, 1, 11, 0]}, "mean_frequency_cm-1": 153, "mean_frequency_by_element_cm-1": {"Ag": 72, "Cu": 114, "P": 326, "Se": 150}, "debye_temperature_of_the_mean_frequency_K": 294, "widest_gap_cm-1": 148, "branch_groups": [{"branches": 21, "range_cm-1": [0, 205], "kinetic_energy_percent": {"Se": 55, "Cu": 29, "Ag": 14}}, {"branches": 3, "range_cm-1": [353, 384], "kinetic_energy_percent": {"P": 84, "Se": 15}}], "zero_point_energy_meV_per_atom": 28.5, "vibrational_free_energy_meV_per_atom": {"50 K": 27, "100 K": 21, "200 K": -3, "298 K": -38, "600 K": -189, "1000 K": -448}, "vibrational_entropy_J_per_K_mol_atoms": {"50 K": 6.8, "100 K": 16.0, "200 K": 29.7, "298 K": 38.8, "600 K": 55.7, "1000 K": 68.3}, "isochoric_heat_capacity_J_per_K_mol_atoms": {"50 K": 9.7, "100 K": 16.9, "200 K": 22.0, "298 K": 23.5, "600 K": 24.6, "1000 K": 24.8}, "isochoric_specific_heat_at_298_K_J_per_g_K": 0.323, "mean_on_site_force_constant_N_per_m": {"Ag": 47, "Cu": 61, "P": 212, "Se": 128}, "rms_displacement_along_one_axis_at_298_K_Å": {"Ag": 0.179, "Cu": 0.149, "P": 0.095, "Se": 0.117}, "rms_displacement_along_one_axis_at_0_K_Å": {"Ag": 0.055, "Cu": 0.056, "P": 0.048, "Se": 0.045}, "rms_displacement_by_axis_at_298_K_Å": {"Ag": {"c": 0.169, "perpendicular to c": 0.184}, "Cu": {"c": 0.15, "perpendicular to c": 0.149}, "P": {"c": 0.096, "perpendicular to c": 0.094}, "Se": {"c": 0.127, "perpendicular to c": 0.112}}}, "structure": {"cell": {"a": 5.788, "c": 10.389}, "sites": [["Ag", "2a", 0, 0, 0], ["Cu", "4d", 0, 0.5, 0.25], ["P", "2b", 0, 0, 0.5], ["Se", "8i", 0.2214, 0.2214, 0.3693]], "relaxed_in": "r²SCAN", "starting_structure": "a calculated one from the Alexandria database"}, "ground_state": {"method": "r²SCAN", "program": "dft", "energy_above_hull_meV_per_atom": 0, "magnetic_order": "none"}, "notes_on_the_results": {"notes": ["The zone's boundary is listed only where a wave doubles the cell. The softest mode there has 61% of its kinetic energy on Ag and 32% on Se, and moves the atoms mostly perpendicular to c. Ag moves furthest."]}, "run_times": {"this_property": ["r²SCAN single point (8 atoms, 288 k-points): 25 s on 4 vCPUs (AMD EPYC).", "r²SCAN single point, 34 runs: from 14 s (8 atoms, 288 k-points) to 51 s (16 atoms, 144 k-points) on 16 vCPUs (AMD EPYC), summing to 19 min.", "r²SCAN DFPT permittivity and Born charges with their ground state (8 atoms, 245 k-points, further k-points of its own for the field's response): 48 s on 16 vCPUs (AMD EPYC).", "phonopy, phonon spectrum and thermal properties from given force constants (8 atoms): 3 s on 4 vCPUs (AMD EPYC).", "phonopy, phonon density of states from given force constants (8 atoms): 3 s on 4 vCPUs (AMD EPYC).", "phonopy, phonon dispersion from given force constants (8 atoms): 2 s on 4 vCPUs (AMD EPYC).", "Together these used 5.4 vCPU-hours."]}}